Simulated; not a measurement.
{"formula": "MnInGaS4", "space_group": "R3m", "property": "magnetic moments under pressure", "method": {"name": "r²SCAN+rVV10, from cells of slightly less and more volume with the shape and atoms relaxed, at 0 K", "program": "dft", "known_error": "In our tests of r²SCAN on three strongly magnetic metals, the net moment's fall with pressure was within 12% of the measured one in two of them, but three times too small in YFe₂, and in 29 crystals whose d ln m/d ln V was 1 or more, another meta-GGA found no magnetic order in half, and typically differed by a factor of two in the rest."}, "notes": ["Its molecules, chains or layers are only weakly bound to one another, so the modulus, and any slope per GPa, is rough.", "The remaining notes are on the crystal's structure and ground state.", "A non-collinear magnetic order, of which none was calculated, may be lower.", "r²SCAN+rVV10 can give a metal moments that are too large, or that the real one lacks, and can choose the wrong order."], "caution": "The crystal's structure or ground state is in some doubt; see the notes after the results.", "values": {"log_moment_slope_with_log_volume": 0.1, "hydrostatic_bulk_modulus_GPa": 48.0}, "structure": {"cell": {"a": 3.801, "c": 36.214}, "sites": [["Mn", "3a", 0, 0, 0], ["In", "3a", 0, 0, 0.228], ["Ga", "3a", 0, 0, 0.4564], ["S", "3a", 0, 0, 0.1001], ["S", "3a", 0, 0, 0.3543], ["S", "3a", 0, 0, 0.5191], ["S", "3a", 0, 0, 0.9311]], "relaxed_in": "r²SCAN+rVV10", "starting_structure": "a calculated one from the Open Quantum Materials Database"}, "ground_state": {"method": "r²SCAN+rVV10", "program": "dft", "energy_above_hull_meV_per_atom": 89, "magnetic_order": "antiferromagnetic"}, "notes_on_the_results": {"notes": ["With 2% less and more volume (steps of 0.02 in ln V), and the shape and atoms relaxed, in the same magnetic order, the pressure changes by +1.06 and −0.86 GPa, which is a bulk modulus of 48.0 GPa. Each 1% of volume changes a by 0.23% and c by 0.53%.", "The integral of the spin density's size, which is 0.66 μB per atom, changes by −0.23% when squeezed and by +0.18% when stretched, so d ln m/d ln V is 0.10.", "The remaining notes are on the crystal's structure and ground state.", "In its magnetic order, a distortion strains the crystal by up to 0.3% and shifts atoms by up to 0.02 Å, which is averaged out in the structure that is given.", "The ground state's bands, in r²SCAN+rVV10, touch or overlap only slightly, and that functional can close a real gap."]}, "run_times": {"this_property": ["r²SCAN+rVV10 relaxation in a fixed cell, 7 runs (14 atoms, 308 k-points, spin-polarised): from 27 s (1 step) to 81 s (5 steps) on 16 vCPUs (AMD EPYC), summing to 7.0 min."]}}